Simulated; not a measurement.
{"formula": "CaAuScTe3", "space_group": "Cmcm", "property": "refractive index and optical absorption", "method": {"name": "r²SCAN+rVV10 by independent particles, moved to HSE06's gap, without excitons, local fields, phonons or spin–orbit coupling", "program": "dft", "known_error": "In our tests on 54 crystals with direct gaps over 1.2 eV, it missed the refractive index measured below the gap by 3% on average, while Abbe numbers were about a quarter too high, and absorption near the edge was often only half the measured."}, "notes": ["If p, d or f levels of Au and Te form a band edge, spin–orbit coupling mixes them, which can brighten a weak or forbidden transition, though not one that parity forbids, and can shrink the spread between polarisations.", "The remaining notes are on the crystal's structure and ground state.", "The ground state's two gaps alone don't show whether spin–orbit coupling has inverted the bands.", "Without spin–orbit coupling, a narrow gap in r²SCAN+rVV10 of a compound of Sb, Te, Hg or Tl can be too wide as well as too narrow.", "With spin–orbit coupling a gap in r²SCAN+rVV10 is usually too narrow, unless the bands are inverted, so it needn't be nearer the real one than the gap without."], "caution": "Some of these results are doubtful; see the notes after them.", "structure": {"cell": {"a": 4.172, "b": 14.094, "c": 11.117}, "sites": [["Ca", "4c", 0, 0.2247, 0.25], ["Au", "4c", 0, 0.5354, 0.25], ["Sc", "4a", 0, 0, 0], ["Te", "4c", 0, 0.9044, 0.25], ["Te", "8f", 0, 0.3573, 0.5488]], "relaxed_in": "r²SCAN+rVV10", "starting_structure": "a calculated one from the Open Quantum Materials Database"}, "values": {"refractive_index_at_long_wavelengths": 3.36, "electronic_permittivity": 11.3, "refractive_index_at_589_nm": 4.31, "refractive_index_at_589_nm_by_polarisation": {"along a": 3.78, "along b": 4.16, "along c": 4.93}, "birefringence_at_long_wavelengths": 0.158, "birefringence_at_589_nm": 1.144, "abbe_number": null, "onset_of_direct_absorption_at_1_per_μm_eV": 1.01, "onset_above_band_gap_eV": 0.13, "onset_of_direct_absorption_at_10_per_μm_eV": 1.99, "direct_absorption_at_589_nm_per_μm": 17, "efficiency_of_an_ideal_solar_cell_0.5_μm_thick_by_direct_absorption_percent": 24.9}, "ground_state": {"method": "r²SCAN+rVV10", "program": "dft", "energy_above_hull_meV_per_atom": 86, "magnetic_order": "none"}, "notes_on_the_results": {"notes": ["Every transition is moved up by 0.43 eV, which makes the least direct gap 0.98 eV, as in HSE06. The band gap in HSE06 is 0.88 eV, and without phonons nothing is absorbed between the two.", "The transition across r²SCAN+rVV10's least direct gap, at Γ, is weak: its Kane energy 2|p|²/m is 0.17 eV, as a mean over polarisations (0.50 along a, 0.00 along b and 0.00 along c). The first transition at that point whose mean Kane energy is 1 eV or more lies 0.60 eV higher.", "Some polarisation reaches 1 per μm at 0.98 eV, and each has done so by 1.55 eV. But they don't all reach it at once until 1.73 eV. By axis, it is first reached at 0.98 eV along a, 1.54 eV along b and 1.17 eV along c.", "Up to 8 eV, the mean ε₂, smoothed by 0.1 eV, has peaks of 1.3 at 1.2 eV and 14 at 3.4 eV.", "Light of 589 nm lies above the direct gap, so the index there is the real part of a complex one, which we haven't tested and which can change fast with the wavelength. The mean index doesn't rise from 656 nm to 486, where it is 4.07 and 3.98, so it has no Abbe number.", "Sunlight (AM1.5G) offers 52.1 mA/cm² above the band gap of 0.88 eV, of which a film 500 nm thick on a mirror, with no reflection at its front, absorbs 45.8 by direct transitions. With only the radiative loss of a perfect absorber with that gap, a film's efficiency would be 24.9%.", "Spin–orbit coupling, which is left out, narrows the least direct gap by 0.21 eV, and may move the onsets by as much.", "The onsets share the error of HSE06's gap. In our tests on 27 semiconductors to which it gave under 1 eV, HSE06 missed the measured gap by 0.2 eV on average."]}, "run_times": {"this_property": ["HSE06 single point with band energies (12 atoms, 81 k-points, bands at 5 k-points): 39 s on 16 vCPUs (AMD EPYC).", "r²SCAN+rVV10 single point with independent-particle optics (12 atoms, 120 k-points, 60-point k-mesh for the optics, 167 bands, k·p interpolation between the k-points): 67 s on 4 vCPUs (AMD EPYC).", "r²SCAN+rVV10 single point with independent-particle optics (12 atoms, 120 k-points, 1 k-point for the optics, 39 empty bands): 36 s on 4 vCPUs (AMD EPYC).", "Together these used 17 vCPU-minutes."]}}